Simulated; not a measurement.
{"formula": "Zr3Pd2Al", "space_group": "P4/mmm", "property": "Bader charges", "method": {"name": "r²SCAN, with Bader's analysis of the density", "program": "our DFT code", "known_error": "In our tests on over 100 crystals, our DFT code's and VASP's mean charges of an element differed by 0.01 e in the median, and by about 0.3 e at most, in perchlorates, where our DFT code's match a calculation with all the electrons."}, "notes": ["Sites are numbered by element in the order of the structure's list, and are given only where an element's atoms differ by 0.05 e or more.", "A Bader charge is not an oxidation state: in a salt it's usually smaller, and in an alloy it also counts how the atoms share the space.", "Our own script averages the atoms' charges, and gives any maximum of the density on a bond between two like atoms of a non-metal or metalloid to those atoms.", "Electrons between the atoms, as in an electride, count as an atom's unless the density has a maximum there."], "values": {"mean_charges_e": {"Zr": 1.13, "Pd": -1.29, "Al": -0.81}, "charges_of_unlike_sites_e": {"Zr1": 1.34, "Zr2": 1.03}, "mean_basin_volumes_Å3": {"Zr": 15.8, "Pd": 21.4, "Al": 20.7}}, "structure": {"cell": {"a": 3.049, "c": 11.932}, "sites": [["Zr", "1a", 0, 0, 0], ["Zr", "2g", 0, 0, 0.3279], ["Pd", "2h", 0.5, 0.5, 0.1621], ["Al", "1d", 0.5, 0.5, 0.5]], "relaxed_in": "r²SCAN", "starting_structure": "a calculated one from the Alexandria database"}, "ground_state": {"method": "r²SCAN", "program": "our DFT code", "energy_above_hull_meV_per_atom": 93, "magnetic_order": "none"}, "run_times": {"this_property": ["Our DFT code, r²SCAN single point with Bader charges (6 atoms, 768 k-points): 14 s on 4 vCPUs (Intel Xeon)."]}}